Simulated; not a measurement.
{"formula": "BaZnAm2S5", "space_group": "I4/mcm", "property": "electric field gradients and quadrupole couplings", "method": {"name": "r²SCAN", "program": "dft", "known_error": "In our tests on 74 crystals, none a known magnet or with a U, 83 quadrupole couplings lay typically 10% from the measured ones, but small ones can be far off, and in four salts with nearly degenerate d orbitals Fe's Mössbauer splittings were mostly 1.6 to 3 times too large."}, "notes": ["The gradients are for atoms at rest. Vzz is the tensor's principal value of largest size. A coupling is the size of eQVzz/h, for the isotope's tabulated quadrupole moment Q (Stone, IAEA, INDC(NDS)-0833, 2021). A site's number counts its element's sites in the structure's order.", "Spin–orbit coupling is left out, which can move the gradients at and beside Am. In our tests it moved some heavy elements' by next to nothing, and Bi's in Bi₂Se₃ by over half.", "The gradients are those of the magnetic state, whose order, uneven filling of the orbitals or slight distortion can give a site a gradient or an asymmetry that the structure's symmetry forbids. Where it makes a site's atoms differ, the largest is given. An NQR line leaves out the hyperfine field of that order, which would split it.", "The remaining notes are on the crystal's structure and ground state.", "Nearly all the compounds of Am from which the hull is built are copies of like elements' compounds, so a missing competing phase is likelier than usual.", "A partly filled 5f shell has several states in r²SCAN, and a calculation can end in one that is up to 0.1 eV per atom above the lowest, with another gap and another ranking of the magnetic orders. In our tests against measurement, r²SCAN bound trivalent americium too weakly, by about 0.8 eV for each Am atom, and tetravalent by 0.4. So it can make americium divalent where it really isn't.", "The ground state's moments on americium are the spins alone, without the orbital moments that spin–orbit coupling brings. In trivalent americium, the usual kind, the orbital moment cancels the spin, so americium may really have no moment.", "r²SCAN puts the filled 5f levels of americium too high and the empty ones too low, which can close a gap, and then makes its magnetic order unreliable.", "r²SCAN can give a metal moments that are too large, or that the real one lacks, and can choose the wrong order."], "caution": "Some of these results are doubtful; see the notes after them.", "structure": {"cell": {"a": 7.779, "c": 13.682}, "sites": [["Ba", "4a", 0, 0, 0.25], ["Zn", "4b", 0, 0.5, 0.25], ["Am", "8h", 0.1641, 0.6641, 0], ["S", "4c", 0, 0, 0], ["S", "16l", 0.1509, 0.6509, 0.3654]], "relaxed_in": "r²SCAN", "starting_structure": "a guess, made by putting other elements into another crystal's structure, with its cell estimated from like compounds, by learned potentials and a fit to DFT's volumes"}, "values": {"sites": {"Ba": {"Vzz_1e21_V_per_m2": -2.62, "asymmetry": 0.0, "isotope": "137Ba", "quadrupole_coupling_size_MHz": 15.0, "highest_NQR_line_MHz": 7.49}, "Zn": {"Vzz_1e21_V_per_m2": -2.91, "asymmetry": 0.0, "Vzz_axis": "along c", "isotope": "67Zn", "quadrupole_coupling_size_MHz": 8.57, "highest_NQR_line_MHz": 2.57}, "Am": {"Vzz_1e21_V_per_m2": null}, "S1": {"Vzz_1e21_V_per_m2": -5.54, "asymmetry": 0.0, "isotope": "33S", "quadrupole_coupling_size_MHz": 9.29, "highest_NQR_line_MHz": 4.65}, "S2": {"Vzz_1e21_V_per_m2": 3.13, "asymmetry": 0.0, "isotope": "33S", "quadrupole_coupling_size_MHz": 5.25, "highest_NQR_line_MHz": 2.63}}}, "ground_state": {"method": "r²SCAN", "program": "dft", "energy_above_hull_meV_per_atom": 44, "magnetic_order": "ferromagnetic"}, "notes_on_the_results": {"notes": ["In 10²¹ V/m², Vzz comes out as −9.98 (asymmetry 0.98) at Am. That isn't given as a value, since the f shell may be partly filled, and this calculation can't be relied on for which of its orbitals are filled.", "At Ba, S1 and S2, a coarser mesh of k-points may change the gradient by up to a quarter, or by 0.04 × 10²¹ V/m² where it is small.", "Where the asymmetry is near 1, Vzz's sign and axis say little.", "The remaining notes are on the crystal's structure and ground state.", "Spin–orbit coupling takes the ground state's density of states at the Fermi level from 0.62 to 0.92 per eV per atom. So large a change may come from a sharp peak, and is then unreliable."]}, "run_times": {"this_property": ["r²SCAN single point with electric field gradients, 2 runs (18 atoms, spin-polarised): 79 s (245 k-points) and 91 s (432 k-points) on 16 vCPUs (Intel Xeon)."]}}